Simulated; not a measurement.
{"formula": "Rb3ThCl7", "space_group": "Cm", "property": "relaxed structure and formation energy", "method": {"name": "r²SCAN+rVV10", "program": "our DFT code"}, "notes": ["A learned potential took the relaxation's first steps, and DFT finished it. No distortion of lower symmetry was looked for, except any that an order of spins or orbitals brings, so the crystal may be unstable against one.", "The values with spin–orbit coupling rest on a further run, with no atom moved. All the others leave it out. In our tests on ThN and ThTe, the coupling raised the formation energy by 0.01 eV per atom in our DFT code, but by 0.06 and 0.03 in VASP.", "The hull is built from a list of measured and predicted phases of these elements, in the same method. Most of those were relaxed by a learned potential and then loosely by DFT, which in a few left the potential's cell as it was.", "In our tests the cohesive energies of Th to Cm missed by up to 1 eV per atom.", "A label such as Rb1 counts that element's sites, in the structure's order.", "The formation energy is relative to bcc Rb, fcc Th and Cl₂ molecules.", "Our list of phases has no other structure of this formula, so none was compared.", "Thorium has no stable isotope, so this crystal is radioactive.", "The gap of a halide in r²SCAN+rVV10 is typically 25 to 35% too narrow, by our tests.", "With spin–orbit coupling a gap in r²SCAN+rVV10 is usually too narrow, so it needn't be nearer the real one than the gap without."], "values": {"formation_energy_eV_per_atom": -2.439, "energy_above_hull_meV_per_atom": 50, "cohesive_energy_eV_per_atom": 4.08, "band_gap_eV": 4.45, "gap_is_direct": false, "least_direct_gap_eV": 4.47, "density_g_per_cm3": 3.28, "volume_Å3_per_atom": 33.93, "magnetic_order": "none", "formation_energy_with_spin_orbit_eV_per_atom": -2.439, "band_gap_with_spin_orbit_eV": 4.34, "least_direct_gap_with_spin_orbit_eV": 4.35, "dimensions_of_bonding": 3, "is_polar": true, "nearest_neighbours_Å": {"Th–Cl": 2.72, "Rb–Cl": 3.14}, "neighbours": {"Rb1 and Rb2": "7 Cl at 3.14 to 3.53 Å", "Th": "7 Cl at 2.72 to 2.85 Å", "Cl1, Cl2, Cl3, Cl4 and Cl5": "1 Th at 2.72 to 2.85 Å and 3 Rb at 3.14 to 3.53 Å"}, "lowest_mixture_of_other_formulas": [{"formula": "Rb2ThCl6", "space_group": "C2/c", "share_of_atoms": 0.818, "formation_energy_eV_per_atom": -2.536, "structure_is_by_analogy": true}, {"formula": "RbCl", "space_group": "Pm-3m", "share_of_atoms": 0.182, "formation_energy_eV_per_atom": -2.282, "structure_is_from": "the Materials Project"}], "energy_above_that_mixture_meV_per_atom": 50}, "structure": {"cell": {"a": 11.016, "b": 10.025, "c": 8.445, "beta": 126.85}, "sites": [["Rb", "2a", 0, 0, 0], ["Rb", "4b", 0.0104, 0.2783, 0.5966], ["Th", "2a", 0.5585, 0, 0.1489], ["Cl", "2a", 0.3655, 0, 0.2493], ["Cl", "2a", 0.7038, 0, 0.9782], ["Cl", "2a", 0.8523, 0, 0.5187], ["Cl", "4b", 0.1225, 0.2461, 0.3108], ["Cl", "4b", 0.364, 0.1715, 0.8404]], "relaxed_in": "r²SCAN+rVV10", "before_relaxation": {"source": "a calculated one from the Alexandria database", "space_group": "Cm", "cell": {"a": 11.244, "b": 10.542, "c": 8.526, "beta": 126.88}, "sites": [["Rb", "2a", 0, 0, 0], ["Rb", "4b", 0.0023, 0.2727, 0.5702], ["Th", "2a", 0.552, 0, 0.1233], ["Cl", "2a", 0.3695, 0, 0.2362], ["Cl", "2a", 0.6911, 0, 0.9479], ["Cl", "2a", 0.846, 0, 0.4866], ["Cl", "4b", 0.1178, 0.2565, 0.2838], ["Cl", "4b", 0.3584, 0.1634, 0.8198]]}}, "notes_on_the_results": {"notes": ["The RbCl in the mixture lies 5 meV per atom below its usual form, which is in space group Fm-3m (COD 9009736).", "No moments survive from a start with parallel spins.", "The band gap is indirect, from the zone-boundary point k = (0, 0, 0.5) to Γ. The least direct gap lies at the zone-boundary point k = (0, 1, 0). Here k is in the reciprocal axes of the conventional cell."], "on_the_method": {"known_error": "On compounds with a large volume per atom in our tests, it missed measured formation enthalpies by 0.06 eV per atom and volumes by 1.7% on average. Its competing phases and elements may have used any of our builds. Put on one zero, their energies agreed within 0.13 meV per atom in nine of ten, but about one magnetic run in fifty ended in another state."}}, "run_times": {"relaxation_and_ground_state": ["The learned potential PET-MAD, first guess at the structure, which DFT may not use (11 atoms): 12 s on 4 vCPUs (Intel Xeon).", "Our DFT code, r²SCAN+rVV10 single point, 2 runs (11 atoms): 13 s (16 k-points) and 23 s (3×3×3 k-mesh, spin-polarised) on 4 vCPUs (Intel Xeon).", "Our DFT code, r²SCAN+rVV10 single point (11 atoms, 100 k-points): 8 s on 16 vCPUs (Intel Xeon).", "Our DFT code, r²SCAN+rVV10 relaxation (11 atoms, 3×3×3 k-mesh, 7 steps): 16 s on 16 vCPUs (Intel Xeon).", "Our DFT code, r²SCAN+rVV10 single point with band energies, 2 runs (11 atoms, 3×3×3 k-mesh): 13 s (bands at 54 k-points) and 17 s (bands at 80 k-points) on 16 vCPUs.", "Our DFT code, r²SCAN+rVV10+SOC single point with band energies, 2 runs (11 atoms, 16 k-points): 18 s (bands at 11 k-points) and 26 s (with a search for the band edges over many further k-points) on 16 vCPUs (Intel Xeon).", "Together these used 29 vCPU-minutes."]}}